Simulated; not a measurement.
{"formula": "FeSi", "space_group": "P2_1", "property": "the elastic constants, and the bulk, shear and Young's moduli, in a hybrid", "method": {"name": "small strains in a hybrid, starting from the crystal as relaxed in r²SCAN0", "program": "dft", "run_in": "r²SCAN0", "as_run": ["The DFT code strained the relaxed crystal in r²SCAN0. Its stresses aren't corrected for its coarse k-mesh, since r²SCAN may not hold this insulator's state."], "by_quantity": ["elastic constant C₁₁, elastic constant C₁₂, elastic constant C₁₃, elastic constant C₃₃, elastic constant C₄₄, elastic constant C₆₆: r²SCAN0; in the listed cell's axes, as a mean over any domains of the calculated P2_1 structure"], "in_general": "The crystal is strained slightly along each independent direction, in the hybrid that relaxed it and its own magnetic order. Each cell's atoms are relaxed on a coarse k-mesh, and r²SCAN's change of stress on a fine one corrects for that, except in a magnetic or correlated insulator, or where a strain nearly closes r²SCAN's gap. The moduli are Hill's means at 0 K. The DFT code relaxes the crystal and each strained cell's atoms, and gives the stresses. Our own scripts combine them and fit the constants."}, "caution": "Some of these results are doubtful; see the notes after them.", "values": {"bulk_modulus_in_GPa": 140, "shear_modulus_in_GPa": 115, "Young's_modulus_in_GPa": 270}, "structure": {"cell": {"a": 4.399, "b": 4.541, "c": 4.588, "beta": 91.31}, "sites": [["Fe", "2a", 0.1302, 0, 0.382], ["Fe", "2a", 0.3513, 0.6963, 0.8713], ["Si", "2a", 0.1581, 0.1856, 0.9004], ["Si", "2a", 0.3434, 0.5052, 0.3823]], "relaxed_in": "r²SCAN0", "starting_structure": "a calculated one from the Materials Project"}, "notes_on_the_results": {"notes": ["The DFT code strained the relaxed crystal in r²SCAN0. Its stresses aren't corrected for its coarse k-mesh, since r²SCAN may not hold this insulator's state.", "Elastic constants in GPa (atoms relaxed under strains of about 1%, x along a and y in the plane of a and b): C₁₁ = 319, C₁₂ = 72.6, C₁₃ = 72.3, C₂₂ = 268, C₂₃ = 70.1, C₃₃ = 255, C₄₄ = 130, C₅₅ = 109, C₆₆ = 132, C₁₅ = 0.7, C₂₅ = 2.9, C₃₅ = 22.4, C₄₆ = −4.3.", "A polycrystal, by Hill's mean: bulk modulus 140 GPa, shear modulus 115 GPa, Young's modulus 270 GPa, Poisson's ratio 0.18."]}, "run_times": {"this_calculation": ["r²SCAN0 relaxation in a fixed cell for the elastic constants, 9 runs (16 atoms, 64 k-points, spin-polarised): from 32 min (5 steps) to 2.5 h (7 steps) on 16 vCPUs, summing to 9.0 h."]}}